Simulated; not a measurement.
{"formula": "NiTiO3", "space_group": "R-3", "property": "the electronic and static permittivities, Born charges and optical vibrations at Γ", "method": {"name": "the dielectric response, starting from the crystal as relaxed in HSEsol", "program": "our DFT code", "run_in": "HSEsol", "as_run": ["Our DFT code calculated the response to a field and the vibrations at Γ by perturbation theory in HSEsol, for the relaxed crystal, in its magnetic order. The force constants come from a coarser k-mesh than usual, on which soft polar vibrations come out too soft."], "by_quantity": ["birefringence: HSEsol, of the electrons alone, at long wavelengths; in size", "refractive index: HSEsol, of the electrons alone, at long wavelengths"], "in_general": "Perturbation theory gives the electronic permittivity and, except in most magnets, the Born charges. Where it can't take the ground state's functional, another stands in. Harmonic vibrations give the ions' part. Against measurements, r²SCAN's electronic permittivity was typically 5% off (HSE06's 2%), at worst 31% high or 66% low, and the top frequency 3%. Across 120 crystals, r²SCAN's static permittivity was typically 4% off below 20, and 21% above. Our DFT code gives the electrons' response and force constants. A repeat uses VASP. Our own scripts take slopes where runs give only forces or Berry phases, impose symmetry and sum rules, find the modes, and apply Gonze and Lee's formulas."}, "caution": "Some of these results are doubtful; see the notes after them.", "values": {"electronic_permittivity": 5.22, "static_permittivity": 18.1, "refractive_index": 2.286, "birefringence": 0.139, "lowest_optical_vibration_at_Γ_in_cm⁻¹": 202, "highest_vibration_at_Γ_without_the_longitudinal_shift_in_cm⁻¹": 735, "highest_vibration_at_Γ_with_the_longitudinal_shift_in_cm⁻¹": 804}, "structure": {"cell": {"a": 4.981, "c": 13.615}, "sites": [["Ni", "6c", 0, 0, 0.1501], ["Ti", "6c", 0, 0, 0.3559], ["O", "18f", 0.0155, 0.7013, 0.2533]], "relaxed_in": "HSEsol", "starting_structure": "a measured one from the Crystallography Open Database"}, "notes_on_the_results": {"notes": ["Our DFT code calculated the response to a field and the vibrations at Γ by perturbation theory in HSEsol, for the relaxed crystal, in its magnetic order. The force constants come from a coarser k-mesh than usual, on which soft polar vibrations come out too soft.", "Electronic permittivity ε∞, with the ions held: 5.43 in the plane of a and b and 4.81 along c, with a mean of 5.22. Well below the gap and above the vibrations, the mean gives a refractive index of 2.286, and the birefringence is 0.139, with the lower index for a field along c.", "Born charges in e, as means over directions: Ni +2.29, Ti +5.17 (principal values +3.94, +5.79 and +5.79), O −2.49 (principal values −3.71, −2.40 and −1.34).", "Static permittivity, with the ions free and the cell held: 20.5 in the plane of a and b and 13.2 along c, with a mean of 18.1. Of the 12.8 that the ions add to the mean, 6.25 comes from the vibration at 321 cm⁻¹ (kinetic energy 80% O and 12% Ni), 1.89 from that at 557 cm⁻¹ (88% O and 12% Ti) and 1.61 from that at 293 cm⁻¹ (55% Ni and 41% O). The lowest vibration that adds 0.1 or more is at 245 cm⁻¹ (48% Ni and 45% Ti), and adds 0.40. The polar vibrations' mean frequency, weighted by what each adds and taken over inverse squares, is 350 cm⁻¹.", "Optical vibrations at Γ, without the longitudinal shift, run from 202 to 735 cm⁻¹, and number 27. The lowest one's kinetic energy is 80% Ni and 19% Ti, and the highest one's 99% O. With the field that a long polar wave brings, the highest frequency in any direction is 804 cm⁻¹, and that vibration's kinetic energy is 69% O and 28% Ti."]}, "run_times": {"this_calculation": ["Our DFT code, HSEsol DFPT Γ-point phonons with their ground state (20 atoms, 25 k-points, spin-polarised): 41 min on 16 vCPUs (Intel Xeon).", "Our DFT code, HSEsol single point (20 atoms, 25 k-points, spin-polarised): 62 s on 16 vCPUs (Intel Xeon).", "Our DFT code, HSEsol DFPT permittivity and Born charges with their ground state (20 atoms, 25 k-points, spin-polarised): 33 min on 16 vCPUs (Intel Xeon).", "Together these used 20 vCPU-hours."]}}